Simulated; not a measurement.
{"formula": "YCoAl2", "space_group": "Cmcm", "property": "orbital make-up of the electronic states", "method": {"name": "r²SCAN, with Löwdin's projections of the states", "program": "our DFT code", "known_error": "In our tests on 61 crystals, our DFT code and VASP agreed within 0.05 eV on a centre and 1 point on a share nine times in ten, but another choice of orbitals often changes a share by 10 to 60% of itself, and typically moves a centre by 0.1 eV, or by 0.3 for an early metal's d and 0.7 for a metal's p."}, "notes": ["Our DFT code projects the states on free atoms' orbitals, made orthogonal by Löwdin's method, and our own script averages over energy, so counts and shares are approximate.", "A shell's centre is the mean energy of the middle 80% of its filled states, over all its element's atoms, and its marks are the means around their 10% and 90% points. Its count includes its share of the bonds, so a formally empty shell has one too.", "Energies are from the Fermi level, and states are counted down to −12 eV, or −17 for Y 4d and Al 3p. A shell may have gaps between its marks, so its centre is a mean and needn't be a level. Weight in a distant band can pull a mark far out, and the centre too.", "Densities of states are of both spins, and are converged to about 5%, except beside narrow peaks and in dips. Those at the Fermi level are averaged over about 0.1 eV, so beside a steep edge they take in its tail.", "The rest of the states lies in shells that aren't named, such as most elements' outer s, or in no orbital, as between the atoms. Most metals' empty p shells aren't projected on, so their neighbours' counts and shares take in part of that weight.", "The d shell of Y is wide enough to take in part of the neighbours' states, so its weight in the filled states and at the Fermi level can be too high.", "The remaining notes are on the crystal's structure and ground state.", "r²SCAN puts the magnetic metals Cr, Fe and Co too low in energy beside many of their compounds, so one that has been made can seem unstable, most of all where that element is among its competing phases."], "structure": {"cell": {"a": 4.004, "b": 10.134, "c": 6.959}, "sites": [["Y", "4c", 0, 0.0581, 0.25], ["Co", "4c", 0, 0.7843, 0.25], ["Al", "8f", 0, 0.3352, 0.0568]], "relaxed_in": "r²SCAN", "starting_structure": "a calculated one from the Materials Project"}, "values": {"filled_shells": {"Y 4d": {"electrons_per_atom": 2.1, "centre_eV": -2.16, "lower_mark_eV": -5.6, "upper_mark_eV": -0.3}, "Co 3d": {"electrons_per_atom": 8.1, "centre_eV": -1.41, "lower_mark_eV": -2.7, "upper_mark_eV": -0.5}, "Al 3p": {"electrons_per_atom": 2.3, "centre_eV": -2.79, "lower_mark_eV": -6.3, "upper_mark_eV": -0.5}}, "states_at_the_fermi_level_per_eV_per_atom": 0.74, "mean_states_per_eV_per_atom_in_ranges_from_the_fermi_level": {"−1.5 to 0 eV": 1.23, "−0.3 to 0 eV": 0.76, "0 to 0.3 eV": 0.65, "0 to 1.5 eV": 0.4}, "shares_at_the_fermi_level_percent": {"Co 3d": 32, "Al 3p": 31, "Y 4d": 27, "the rest": 9}, "states_at_the_fermi_level_per_eV_per_atom_of_its_element": {"Y 4d": 0.8, "Co 3d": 0.96, "Al 3p": 0.46}}, "ground_state": {"method": "r²SCAN", "program": "our DFT code", "energy_above_hull_meV_per_atom": 15, "magnetic_order": "none"}, "notes_on_the_results": {"notes": ["Within 1.5 eV of the Fermi level the density of states, per eV and atom and averaged over about 0.1 eV, is highest (2.02) at −1.25 eV. It stays above half of that from −1.88 to −0.68 eV. Within 1.5 eV of the Fermi level it is lowest (0.24) at +0.90 eV."]}, "run_times": {"this_property": ["Our DFT code, r²SCAN single point with density of states (8 atoms, 500 k-points, 3,240-point k-mesh for the density of states): 20 s on 16 vCPUs (AMD EPYC)."]}}